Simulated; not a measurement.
{"formula": "AuSbBr4", "space_group": "C2/c", "property": "electric field gradients and quadrupole couplings", "method": {"name": "r²SCAN+rVV10", "program": "dft", "known_error": "These runs use's own PAW data, which differ from the ground state's."}, "notes": ["The gradients are for atoms at rest. Vzz is the tensor's principal value of largest size. A coupling is the size of eQVzz/h, for the isotope's tabulated quadrupole moment Q (Stone, IAEA, INDC(NDS)-0833, 2021). A site's number counts its element's sites in the structure's order.", "Spin–orbit coupling is left out, which can move the gradients at and beside Au and Sb. In our tests it moved some heavy elements' by next to nothing, and Bi's in Bi₂Se₃ by over half.", "The remaining notes are on the crystal's structure and ground state.", "In our tests on compounds of Rh, Ir, Pd, Pt or Au with oxygen or a halogen, the gap in r²SCAN+rVV10 was typically 30 to 50% narrower than HSE06's, which may itself be too wide.", "With spin–orbit coupling a gap in r²SCAN+rVV10 is usually too narrow, so it needn't be nearer the real one than the gap without."], "structure": {"cell": {"a": 6.436, "b": 19.684, "c": 6.893, "beta": 92.14}, "sites": [["Au", "4e", 0, 0.1577, 0.25], ["Sb", "4e", 0, 0.5552, 0.25], ["Br", "8f", 0.2156, 0.3418, 0.9662], ["Br", "8f", 0.2527, 0.4538, 0.4255]], "relaxed_in": "r²SCAN+rVV10", "starting_structure": "a calculated one from the Alexandria database"}, "values": {"sites": {"Au": {"Vzz_1e21_V_per_m2": -36.9, "asymmetry": 0.04, "Vzz_axis": "towards a neighbouring Br", "isotope": "197Au", "quadrupole_coupling_size_MHz": 488, "highest_NQR_line_MHz": 244}, "Sb": {"Vzz_1e21_V_per_m2": 2.63, "asymmetry": 0.11, "isotope": "121Sb", "quadrupole_coupling_size_MHz": 34.5, "highest_NQR_line_MHz": 10.3}, "Br1": {"Vzz_1e21_V_per_m2": -33.6, "asymmetry": 0.57, "isotope": "79Br", "quadrupole_coupling_size_MHz": 251, "highest_NQR_line_MHz": 132}, "Br2": {"Vzz_1e21_V_per_m2": -28.6, "asymmetry": 0.14, "isotope": "79Br", "quadrupole_coupling_size_MHz": 213, "highest_NQR_line_MHz": 107}}}, "ground_state": {"method": "r²SCAN+rVV10", "program": "dft", "energy_above_hull_meV_per_atom": 94, "magnetic_order": "none"}, "notes_on_the_results": {"notes": ["By Löwdin's projections in the DFT code, Au's d orbitals hold 9.74 electrons, and dxy + dx²−y² − (dxz + dyz)/2 − dz² is +0.22, with z along the axis of Vzz. These counts move charge from anions to cations, so they compare only between sites with like neighbours, and to about 0.03 electron. A positive imbalance makes Vzz more positive, but uneven p orbitals, which aren't counted, often outweigh it.", "The gradient at Au is less sure than the known error says. Those of linear gold(I) were 11 to 38% too small, and those of square-planar gold(III) up to 1.9 mm/s off, most of all where the measured one is near zero."]}, "run_times": {"this_property": ["r²SCAN+rVV10 single point with electric field gradients (12 atoms, 108 k-points): 18 s on 4 vCPUs (Intel Xeon).", "r²SCAN+rVV10 single point (12 atoms, 108 k-points): 16 s on 16 vCPUs (Intel Xeon).", "Together these used 5.5 vCPU-minutes."]}}